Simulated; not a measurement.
{"formula": "Sr2ZrVO6", "space_group": "P-1", "property": "orbital make-up of the electronic states", "method": {"name": "r²SCAN+U (U = 1 eV on V), with Löwdin's projections of the states", "program": "our DFT code", "known_error": "In our tests on eleven compounds of Cr to Ni, VASP's U, which acts on other orbitals than our DFT code's, gave the d states 1 to 9 points more of the valence edge, in one made the lowest empty state another band's, and moved the d states' centre up by up to 0.4 eV and the anion's p down by up to 0.6 in the five where those were compared, while another choice of orbitals often changes a share by 10 to 60% of itself."}, "notes": ["Our DFT code projects the states on free atoms' orbitals, made orthogonal by Löwdin's method, and our own script averages over energy, so counts and shares are approximate.", "A shell's centre is the mean energy of the middle 80% of its filled states, over all its element's atoms, and its marks are the means around their 10% and 90% points. Its count includes its share of the bonds, so a formally empty shell has one too.", "What a shell has below the lowest energy that is counted, as in the 2s bands of N, O and F, is left out, so its count can be short.", "Energies are from the valence-band top, and states are counted down to −12 eV. A shell may have gaps between its marks, so its centre is a mean and needn't be a level. Weight in a distant band can pull a mark far out, and the centre too.", "The U lowers the filled states of the shell that it acts on and raises the empty ones, so these figures depend on its size.", "The shares of the highest filled and the lowest empty state are means over any states that are degenerate with them. Those within 0.3 eV can differ, since a flatter band nearby can outweigh that state.", "The rest of the states lies in shells that aren't named, such as most elements' outer s, or in no orbital, as between the atoms. Most metals' empty p shells aren't projected on, so their neighbours' counts and shares take in part of that weight.", "The empty d shell of Sr is projected on for the shares, and not for the counts.", "The d shell of Sr is wide enough to take in part of the neighbours' states, so its weight in the filled states can be too high.", "The remaining notes are on the crystal's structure and ground state.", "The crystal's structure is within 0.1 Å of space group C2/m.", "r²SCAN+U can choose the wrong magnetic order, or give one to a crystal that really has none.", "A U can give moments to a compound with one d electron that really has none, as it does the metal SrVO₃, and VO₂, whose ions really pair.", "With a U, an order of the d orbitals can distort a crystal far more than it really does."], "caution": "The crystal's structure or ground state is in some doubt; see the notes after the results.", "values": {"filled_shells": {"Zr 4d": {"electrons_per_atom": 1.9, "centre_eV": -4.27, "lower_mark_eV": -5.5, "upper_mark_eV": -2.6}, "V 3d": {"electrons_per_atom": 2.9, "centre_eV": -3.6, "lower_mark_eV": -5.3, "upper_mark_eV": 0.0}, "O 2p": {"electrons_per_atom": 5.1, "centre_eV": -3.29, "lower_mark_eV": -5.1, "upper_mark_eV": -1.7}}, "shares_within_0.3_eV_of_the_valence_band_top_percent": {"V 3d": 65, "O 2p": 28, "Zr 4d": 3, "Sr 4d": 2, "the rest": 2}, "shares_within_0.3_eV_of_the_conduction_band_bottom_percent": {"V 3d": 75, "Zr 4d": 12, "O 2p": 10, "Sr 4d": 2, "the rest": 1}, "shares_of_the_highest_filled_state_percent": {"V 3d": 63, "O 2p": 32, "Sr 4d": 2, "Zr 4d": 2, "the rest": 2}, "shares_of_the_lowest_empty_state_percent": {"V 3d": 74, "Zr 4d": 15, "O 2p": 8, "Sr 4d": 2, "the rest": 1}}, "structure": {"cell": {"a": 5.59, "b": 5.599, "c": 5.637, "alpha": 119.17, "beta": 119.09, "gamma": 91.09}, "sites": [["Sr", "2i", 0.2512, 0.7506, 0.5016], ["Zr", "1a", 0, 0, 0], ["V", "1e", 0.5, 0.5, 0], ["O", "2i", 0.2234, 0.3024, 0.9963], ["O", "2i", 0.2581, 0.2577, 0.5115], ["O", "2i", 0.2957, 0.7832, 0.9998]], "relaxed_in": "r²SCAN+U (U = 1 eV on V)", "starting_structure": "a calculated one from the Materials Project"}, "ground_state": {"method": "r²SCAN+U", "program": "our DFT code", "energy_above_hull_meV_per_atom": 21, "magnetic_order": "antiferromagnetic"}, "notes_on_the_results": {"notes": ["The remaining notes are on the crystal's structure and ground state.", "The crystal's relaxation began in space group Fm-3m with 10 atoms in the primitive cell, and didn't keep that symmetry.", "The electrons with a U may settle in several states, and this is the lowest that a search found in this cell."]}, "run_times": {"this_property": ["Our DFT code, r²SCAN+U single point with density of states, 2 runs (20 atoms, 100 k-points, 700-point k-mesh for the density of states, spin-polarised): 2.6 to 2.8 min each on 16 vCPUs (AMD EPYC).", "Of these, the runs added for the analysis of the shells (methods run: r²SCAN+U) used 42 vCPU-minutes.", "Of these, the runs added for the analysis of the band edges (methods run: r²SCAN+U) used 45 vCPU-minutes.", "A calculation may also rest on runs that weren't added for it."]}}